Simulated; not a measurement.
{"formula": "Ti2V2Ru", "space_group": "I4/mmm", "property": "orbital make-up of the electronic states", "method": {"name": "r²SCAN, with Löwdin's projections of the states", "program": "our DFT code", "known_error": "In our tests on 61 crystals, our DFT code and VASP agreed within 0.05 eV on a centre and 1 point on a share nine times in ten, but another choice of orbitals often changes a share by 10 to 60% of itself, and typically moves a centre by 0.1 eV, or by 0.3 for an early metal's d and 0.7 for a metal's p."}, "notes": ["Our DFT code projects the states on free atoms' orbitals, made orthogonal by Löwdin's method, and our own script averages over energy, so counts and shares are approximate.", "A shell's centre is the mean energy of the middle 80% of its filled states, over all its element's atoms, and its marks are the means around their 10% and 90% points. Its count includes its share of the bonds, so a formally empty shell has one too.", "Energies are from the Fermi level, and states are counted down to −12 eV, or −17 for Ti 3d and V 3d. A shell may have gaps between its marks, so its centre is a mean and needn't be a level. Weight in a distant band can pull a mark far out, and the centre too.", "Densities of states are of both spins, and are converged to about 5%, except beside narrow peaks and in dips. Those at the Fermi level are averaged over about 0.1 eV, so beside a steep edge they take in its tail.", "The rest of the states lies in shells that aren't named, such as most elements' outer s, or in no orbital, as between the atoms. Most metals' empty p shells aren't projected on, so their neighbours' counts and shares take in part of that weight.", "The remaining notes are on the crystal's structure and ground state.", "r²SCAN can give a metal moments that are too large, or that the real one lacks, and can choose the wrong order.", "r²SCAN's large moments on V made several metals' volumes over 5% too large in our tests."], "caution": "The crystal's structure or ground state is in some doubt; see the notes after the results.", "structure": {"cell": {"a": 3.081, "c": 15.605}, "sites": [["Ti", "4e", 0, 0, 0.4026], ["V", "4e", 0, 0, 0.2027], ["Ru", "2a", 0, 0, 0]], "relaxed_in": "r²SCAN", "starting_structure": "a calculated one from the Alexandria database"}, "values": {"filled_shells": {"Ti 3d": {"electrons_per_atom": 2.9, "centre_eV": -1.87, "lower_mark_eV": -3.7, "upper_mark_eV": -0.4}, "V 3d": {"electrons_per_atom": 3.9, "centre_eV": -1.55, "lower_mark_eV": -2.9, "upper_mark_eV": -0.4}, "Ru 4d": {"electrons_per_atom": 7.4, "centre_eV": -2.76, "lower_mark_eV": -4.1, "upper_mark_eV": -1.3}}, "states_at_the_fermi_level_per_eV_per_atom": 0.65, "mean_states_per_eV_per_atom_in_ranges_from_the_fermi_level": {"−1.5 to 0 eV": 1.15, "−0.3 to 0 eV": 0.75, "0 to 0.3 eV": 0.68, "0 to 1.5 eV": 0.86}, "shares_at_the_fermi_level_percent": {"V 3d": 46, "Ti 3d": 30, "Ru 4d": 5, "the rest": 19}, "states_at_the_fermi_level_per_eV_per_atom_of_its_element": {"Ti 3d": 0.49, "V 3d": 0.74, "Ru 4d": 0.17}}, "ground_state": {"method": "r²SCAN", "program": "our DFT code", "energy_above_hull_meV_per_atom": 0, "magnetic_order": "antiferromagnetic"}, "notes_on_the_results": {"notes": ["Within 1.5 eV of the Fermi level the density of states, per eV and atom and averaged over about 0.1 eV, is highest (1.86) at the upper end of that range. Within 1.5 eV of the Fermi level it is lowest (0.42) at +0.95 eV.", "The remaining notes are on the crystal's structure and ground state.", "In its magnetic order, a distortion strains the crystal by up to 0.8%, which is averaged out in the structure that is given."]}, "run_times": {"this_property": ["Our DFT code, r²SCAN single point with density of states (10 atoms, 648 k-points, 3,840-point k-mesh for the density of states, spin-polarised): 53 s on 16 vCPUs (AMD EPYC)."]}}